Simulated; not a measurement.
{"formula": "Rb2SnI2Br4", "space_group": "I4/m", "property": "effective masses", "method": {"name": "r²SCAN+rVV10 without spin–orbit coupling or phonons, as the bare bands' conductivity masses, averaged over each edge's carriers at 300 K", "program": "Our DFT code and BoltzTraP2 26.3.1", "known_error": "In our tests against HSE06 with spin–orbit coupling, r²SCAN's mean masses were 8% off for the electrons of 12 semiconductors and 13% off for the holes of nine, which were mostly too light."}, "notes": ["A carrier's mass is the harmonic mean over directions.", "The distance to the next band is the least at one k-point, among the states within 0.1 eV of the edge.", "Spin–orbit coupling on its heavy atoms can change the masses markedly.", "Spin–orbit coupling splits a degenerate valence top, and can make the holes' density-of-states mass lighter.", "The remaining notes are on the crystal's structure and ground state.", "The gap of a halide in r²SCAN+rVV10 is typically 25 to 35% too narrow, by our tests.", "With spin–orbit coupling a gap in r²SCAN+rVV10 is usually too narrow, so it needn't be nearer the real one than the gap without."], "values": {"electron_mass_mₑ": 0.43, "electron_masses_by_direction_mₑ": {"in the ab plane": 0.52, "along c": 0.32}, "electron_density_of_states_mass_mₑ": 0.42, "effective_density_of_conduction_states_at_300_K_per_cm3": 6.9e+18, "conduction_bottom_at": "Γ", "distance_to_the_next_conduction_band_eV": 3.74, "hole_mass_mₑ": 1.5, "hole_masses_by_direction_mₑ": {"in the ab plane": 2.8, "along c": 0.8}, "hole_density_of_states_mass_mₑ": 4.4, "effective_density_of_valence_states_at_300_K_per_cm3": 2.4e+20, "valence_top_at": "Γ", "distance_to_the_next_valence_band_eV": 0.0}, "structure": {"cell": {"a": 7.578, "c": 11.332}, "sites": [["Rb", "4d", 0, 0.5, 0.25], ["Sn", "2a", 0, 0, 0], ["I", "4e", 0, 0, 0.2514], ["Br", "8h", 0.1983, 0.2853, 0]], "relaxed_in": "r²SCAN+rVV10", "starting_structure": "a calculated one, made by putting other elements into a structure from the Materials Project or the Crystallography Open Database and relaxing it with the learned potential PET-OMat"}, "ground_state": {"method": "r²SCAN+rVV10", "program": "our DFT code", "energy_above_hull_meV_per_atom": 9, "magnetic_order": "none"}, "repeats": [{"of": "a calculation of effective masses", "report": ["Carrier masses, on the structure that our DFT code relaxed, by BoltzTraP2 on VASP's bands in r²SCAN+rVV10 without spin–orbit coupling, whose gap is 1.28 eV. They are averaged over the carriers in all of a band edge's valleys at 300 K, with one relaxation time.", "Electrons, whose edge lies at Γ: 0.52 mₑ in the ab plane and 0.32 along c, with a harmonic mean of 0.43. Their density-of-states mass, with all bands and valleys, is 0.42 mₑ. At the edge's own wavevector, the next band lies 3.79 eV higher. Among the states within 0.1 eV of the edge, that vertical distance falls to about 3.75 eV.", "Holes, whose edge lies at Γ: 2.79 mₑ in the ab plane and 0.80 along c, with a harmonic mean of 1.52. Their density-of-states mass, with all bands and valleys, is 4.44 mₑ. Two bands meet at the edge, to within 5 meV.", "Each run chooses its own uniform k-mesh, which here has 200 points, so part of any difference from another run may be the mesh's."], "run_times": {"this_calculation": ["BoltzTraP2, band interpolation and Boltzmann transport (9 atoms, 7 bands, 504 irreducible k-points): 21 s on 4 vCPUs (AMD EPYC)."]}}], "notes_on_the_results": {"notes": ["Two bands meet at the valence top, to within 5 meV."]}, "run_times": {"this_property": ["Our DFT code, r²SCAN+rVV10 single point with band energies, 2 runs (9 atoms, 3×3×3 k-mesh): 9 s (bands at 34 k-points) and 11 s (bands at 23 k-points) on 4 vCPUs (Intel Xeon).", "Our DFT code, r²SCAN+rVV10 single point with band energies, 4 runs (9 atoms, 3×3×3 k-mesh): from 8 s (bands at 210 k-points) to 49 s (bands at 320 k-points) on 16 vCPUs, summing to 1.9 min.", "BoltzTraP2, band interpolation and Boltzmann transport (9 atoms, 7 bands, 504 irreducible k-points): 16 s on 4 vCPUs (AMD EPYC).", "Together these used 33 vCPU-minutes."]}}